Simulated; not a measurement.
{"formula": "Li4DySc3Se8", "space_group": "R-3m", "property": "band gap", "method": {"name": "HSE06, without phonons or spin–orbit coupling", "program": "our DFT code", "known_error": "In our tests on six semiconductors with 4f electrons in the core, HSE06's gap was narrower than the measured one, mostly an edge of absorption, by 0.35 eV on average and by up to 0.6."}, "notes": ["Whether the gap is direct is left open, since the calculated cell is nearly 4 copies of a smaller one, whose bands it folds together.", "Real 4f levels can lie within the gap, and absorb light below it.", "The remaining notes are on the crystal's structure and ground state.", "Dy is calculated as trivalent, with its 4f electrons held in the core, so their moment and levels are left out. Its PAW file is pslibrary's, regenerated with an added f projector that was set by agreement with VASP."], "structure": {"cell": {"a": 7.821, "c": 19.265}, "sites": [["Li", "3a", 0, 0, 0], ["Li", "9e", 0.5, 0, 0], ["Dy", "3b", 0, 0, 0.5], ["Sc", "9d", 0.5, 0, 0.5], ["Se", "6c", 0, 0, 0.2464], ["Se", "18h", 0.1614, 0.8386, 0.0849]], "relaxed_in": "r²SCAN", "starting_structure": "a calculated one from the Alexandria database"}, "values": {"band_gap_eV": 2.09, "gap_type": null, "least_direct_gap_eV": null}, "ground_state": {"method": "r²SCAN", "program": "our DFT code", "energy_above_hull_meV_per_atom": 8, "band_gap_eV": 1.57, "magnetic_order_without_4f_moments": "none"}, "run_times": {"this_property": ["Our DFT code, HSE06 single point with band energies (16 atoms, 3×3×3 k-mesh, bands at 2 k-points): 84 s on 16 vCPUs (Intel Xeon)."]}}